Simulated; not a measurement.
{"formula": "Co3InC", "space_group": "Pm-3m", "property": "magnetic ground state among collinear orders", "method": {"name": "r²SCAN", "program": "dft", "known_error": "On metals of V to Ni other than oxides and halides in our tests, it told rightly whether a magnet has a net moment or is an antiferromagnet in 82 of 96, made strong magnets' net moments 14% too large on average, and gave moments to 13 of 22 that have no magnetic order. Its competing phases and elements may have used any of our builds. Put on one zero, their energies agreed within 0.13 meV per atom in nine of ten, but about one magnetic run in fifty ended in another state."}, "notes": ["The moments are spins alone, and a site's is that within a sphere whose radius is about 0.4 of its atom's shortest bond.", "Moments that are too large can reverse the polarisation's sign, as they do in iron.", "r²SCAN puts the magnetic metals Cr, Fe and Co too low in energy beside many of their compounds, so one that has been made can seem unstable, most of all where that element is among its competing phases.", "In our tests r²SCAN made most magnetic metals' net moments too large, a few by over half. A weak moment can be several times too large, and even a large one may not be real."], "caution": "Some of these results are doubtful; see the notes after them.", "structure": {"cell": {"a": 3.826}, "sites": [["Co", "3c", 0, 0.5, 0.5], ["In", "1a", 0, 0, 0], ["C", "1b", 0.5, 0.5, 0.5]], "relaxed_in": "r²SCAN", "starting_structure": "a calculated one, made by putting other elements into a structure from the Materials Project or the Crystallography Open Database and relaxing it with the learned potential PET-OMat"}, "values": {"magnetic_order": "ferromagnetic", "kind_of_order_is_decided_in_this_method": true, "net_moment_μB_per_formula_unit": 3.0, "magnetisation_T": 0.62, "site_moments_μB": {"Co": 1.04, "In": -0.04}, "spin_polarisation_at_fermi_level_percent": -1, "list_of_orders": [{"order": "parallel spins", "energy_meV_per_magnetic_atom": 0}, {"order": "spins opposed in half of the Co–Co pairs at 2.71 Å and all of the bridged Co–Co pairs at 3.83 Å", "energy_meV_per_magnetic_atom": 35}, {"order": "spins opposed in 1/4 of the Co–Co pairs at 2.71 Å and half of the bridged Co–Co pairs at 3.83 Å", "energy_meV_per_magnetic_atom": 36}]}, "ground_state": {"method": "r²SCAN", "program": "dft", "energy_above_hull_meV_per_atom": 98}, "notes_on_the_results": {"notes": ["By their coarse meshes of k-points, the list's energies can be several meV off.", "The polarisation is averaged over about 0.1 eV, and is negative since it favours the minority spin.", "This is the lowest state found from seven collinear starts. The list's distances and energies, per Co, are from rougher runs with fewer k-points, on the structure relaxed from parallel spins. With the two compared states relaxed and with the full k-points, the best other state lies 31 meV per Co higher. The list leaves out further states, from +36 up."]}}